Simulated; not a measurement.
{"formula": "C2H7FeO8P", "space_group": "P2_1/c", "property": "band gap and magnetic moments under pressure", "method": {"name": "r²SCAN+U+rVV10 (U = 2.5 eV on Fe), from cells of slightly less and more volume with the shape and atoms relaxed, at 0 K", "program": "dft", "known_error": "In our tests of r²SCAN on nine mostly stiff crystals without moments, the gap's dE/d ln V was on average 1.0 eV from the measured one and its dE/dP 7 meV per GPa, though a soft crystal's error per GPa can be many times that, and those tests say nothing of a magnet's slopes."}, "notes": ["Its molecules, chains or layers are only weakly bound to one another, so the modulus, and any slope per GPa, is rough.", "The remaining notes are on the crystal's structure and ground state.", "In our tests on oxides, the gap in r²SCAN with a U missed measured ones by 0.5 eV on average, and was about as often too wide as too narrow.", "r²SCAN+U+rVV10 can choose the wrong magnetic order, or give one to a crystal that really has none."], "caution": "The crystal's structure or ground state is in some doubt; see the notes after the results.", "values": {"gap_slope_with_pressure_meV_per_GPa": -40.4, "gap_slope_with_log_volume_eV": 1.78, "least_direct_gap_slope_with_log_volume_eV": 1.71, "log_moment_slope_with_log_volume": 0.0, "hydrostatic_bulk_modulus_GPa": 44.0}, "structure": {"cell": {"a": 5.64, "b": 15.359, "c": 7.762, "beta": 108.23}, "sites": [["Fe", "4e", 0.2344, 0.1335, 0.4798], ["H", "4e", 0.0126, 0.7253, 0.7552], ["H", "4e", 0.0389, 0.5693, 0.8283], ["H", "4e", 0.2165, 0.6304, 0.9756], ["H", "4e", 0.2113, 0.6951, 0.497], ["H", "4e", 0.273, 0.072, 0.9967], ["H", "4e", 0.4605, 0.5191, 0.1496], ["H", "4e", 0.4458, 0.5569, 0.714], ["C", "4e", 0.1381, 0.5726, 0.3588], ["C", "4e", 0.2044, 0.6685, 0.3647], ["P", "4e", 0.4856, 0.1818, 0.1658], ["O", "4e", 0.0207, 0.0427, 0.2819], ["O", "4e", 0.028, 0.7138, 0.2195], ["O", "4e", 0.0482, 0.6271, 0.8865], ["O", "4e", 0.2577, 0.5284, 0.4934], ["O", "4e", 0.2837, 0.1383, 0.0027], ["O", "4e", 0.437, 0.2227, 0.6692], ["O", "4e", 0.4556, 0.0441, 0.6605], ["O", "4e", 0.4948, 0.6342, 0.1563]], "relaxed_in": "r²SCAN+U+rVV10 (U = 2.5 eV on Fe)", "starting_structure": "a measured one from the Crystallography Open Database"}, "ground_state": {"method": "r²SCAN+U+rVV10", "program": "dft", "energy_above_hull_meV_per_atom": 92, "band_gap_eV": 3.45, "magnetic_order": "antiferromagnetic", "kind_of_order_is_decided_in_this_method": false}, "notes_on_the_results": {"notes": ["With 2% less and more volume (steps of 0.02 in ln V), and the shape and atoms relaxed, in the same magnetic order, the pressure changes by +0.93 and −0.83 GPa, which is a bulk modulus of 44.0 GPa. Each 1% of volume changes a by 0.41%, b by 0.21% and c by 0.52%, and the angles too.", "The r²SCAN+U+rVV10 gap changes by −37 meV when squeezed and by +34 meV when stretched, so dE/d ln V is 1.78 eV and dE/dP is −40.4 meV per GPa.", "The least direct gap changes by −36 meV when squeezed and by +32 meV when stretched, so its dE/d ln V is 1.71 eV and its dE/dP is −38.8 meV per GPa.", "The integral of the spin density's size, which is 0.21 μB per atom, changes by 0.00% when squeezed and by 0.00% when stretched, so d ln m/d ln V is 0.00.", "The remaining notes are on the crystal's structure and ground state.", "The magnetic order is undecided, since the lowest states are too close to rank with confidence."]}, "run_times": {"this_property": ["r²SCAN+U+rVV10 relaxation in a fixed cell, 7 runs (76 atoms, 60 k-points, spin-polarised): from 93 s (2 steps) to 10 min (9 steps) on 16 vCPUs, summing to 52 min.", "r²SCAN+U+rVV10 single point with band energies, 3 runs (76 atoms, 60 k-points, spin-polarised): from 2.8 min (bands at 55 k-points) to 3.3 min (bands at 49 k-points) on 16 vCPUs (Intel Xeon), summing to 9.2 min.", "Together these used 16 vCPU-hours."]}}